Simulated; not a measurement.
{"formula": "NaCuPO4", "space_group": "P2_1/c", "property": "a calculation that gave no result", "of": {"calculation": "magnetocrystalline anisotropy", "settings": {"functional": "r2SCAN", "self-consistent": false}}, "method": {"name": "magnetocrystalline anisotropy, for the crystal as relaxed in r²SCAN+U (U = 3 eV on Cu)", "program": "dft"}, "notes": ["The remaining notes are on the crystal's structure and ground state.", "In our tests on ten oxides and oxychlorides of divalent Cu, the gap in r²SCAN with a U missed measured ones by 0.4 eV on average, and was from 1.0 too narrow to 0.4 too wide.", "r²SCAN+U can choose the wrong magnetic order, or give one to a crystal that really has none."], "structure": {"cell": {"a": 5.009, "b": 8.866, "c": 8.001, "beta": 120.66}, "sites": [["Na", "4e", 0.1561, 0.1432, 0.6983], ["Cu", "2a", 0, 0, 0], ["Cu", "2d", 0.5, 0, 0.5], ["P", "4e", 0.3453, 0.6766, 0.2994], ["O", "4e", 0.0711, 0.6241, 0.3204], ["O", "4e", 0.2891, 0.6071, 0.1071], ["O", "4e", 0.34, 0.648, 0.7824], ["O", "4e", 0.3344, 0.1343, 0.0305]], "relaxed_in": "r²SCAN+U (U = 3 eV on Cu)", "starting_structure": "a measured one from the Crystallography Open Database"}, "ground_state": {"method": "r²SCAN+U", "program": "dft", "energy_above_hull_meV_per_atom": 0, "magnetic_order": "antiferromagnetic"}, "notes_on_the_results": {"notes": ["The anisotropy is not settled, since second variation couldn't be solved, and self-consistent runs alone aren't made for an order of so low a symmetry. The finest k-mesh has 45 points, with a smearing of 0.05 eV."]}, "run_times": {"this_calculation": ["r²SCAN single point with force-theorem magnetic anisotropy, stopped by an error (28 atoms, 45 k-points, spin-polarised): 69 s on 16 vCPUs (AMD EPYC).", "r²SCAN single point (28 atoms, 45 k-points, spin-polarised): 29 s on 16 vCPUs (AMD EPYC).", "pymatgen, Ewald sums of magnetic dipoles: 1 s on 4 vCPUs (Intel Xeon).", "Together these used 26 vCPU-minutes."]}}